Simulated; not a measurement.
{"material": "amorphous Lu₀.₇Hf₀.₃O₁.₆₅ on GaN", "family": "amorphous insulators on GaN and silicon carbide", "design": {"channel": "GaN", "host": "Lu", "guest": "Hf", "share": 0.3, "nitrogen": 0}, "what": "one periodic stack of partly crystallised Lu₀.₇Hf₀.₃O₁.₆₅ and GaN(0001), with two interfaces", "formula": "Ga120Hf12Lu28H18N120O75", "method": "Quenched from the melt with the learned potential PET-MAD, and partly relaxed in r²SCAN with the channel's inner planes held. The barriers use this stack's line-up, HSE06 edges for the channel, and dielectric-dependent PBE0 edges for the vibrating glass. The channel is two mirrored halves, whose backs are capped with hydrogen and face each other across a gap.", "check_against_measurements": {"summary": "Barriers for holes were compared with 18 photoemission values from three groups, mostly of simple oxides on GaN. A change of insulator within one group's values was 0.63 eV off, against 1.03 eV for predicting no change, but among the metal oxides alone it was hardly better than predicting no change. Barriers for electrons failed the same check (1.6 eV off, no better than no change), and oxynitrides, the interface's own dipole and the other properties are unchecked.", "properties": {"barrier for holes": {"bar": "missed, with an error in a change of 0.63 eV, where 0.5 was allowed and predicting no change gives 1.03", "least_change_taken_as_resolved": "0.65 eV"}}, "failed": {"barrier for electrons": "an error in a change of 1.63 eV, against a bar of 0.50 and 1.60 for predicting no change"}}, "known_limit": "Against 12 measured cases on GaN and SiC, ten of this method's conduction edges were within about 0.8 eV, as often high as low. MgO's was about 3 eV too low, and that of an oxide of Al and Ti 1.5 eV too high. So a change in the barrier for electrons between insulators was no better than predicting none.", "caveats": ["By our own rule, a cell is partly crystallised if its cations' strongest Bragg peak is over half a perfect crystal's. Glassy ones have 0.15 to 0.4 of it, and some lie between.", "The hybrid's gaps of these glasses can miss those of real films by about 2 eV either way. Silica's is 9.9 eV against a measured 8.9 (Afanas'ev and Stesmans, 2000), and MgO's barriers on GaN are 2.3 eV for holes and 0.1 for electrons, against a measured 1.2 and 2.8 (Supardan and colleagues, 2019)."], "quench_ps": 13.8, "partly_crystallised": true, "strongest_bragg_peak_of_the_cations": 0.54, "barriers_ev": {"electrons": 1.155, "holes": 1.484}, "r2scan_gap_at_one_k_point_ev": 2.396, "largest_force_left_ev_angstrom": 0.452, "structure_from_learned_potential": {"lattice_angstrom": [[9.567, 5.524, 0.0], [-9.567, 5.524, 0.0], [0.0, 0.0, 45.197]], "sites_fractional": [["Ga", 0.0029, 0.5067, 0.6218], ["Ga", 0.1781, 0.8395, 0.621], ["Ga", 0.0046, 0.0057, 0.6189], ["Ga", 0.1774, 0.3323, 0.6216], ["Ga", 0.3276, 0.6613, 0.6213], ["Ga", 0.3401, 0.1651, 0.6224], ["Ga", 0.5045, 0.4998, 0.6203], ["Ga", 0.6656, 0.8339, 0.6199], ["Ga", 0.5142, 0.0106, 0.6209], ["Ga", 0.6728, 0.3376, 0.6171], ["Ga", 0.8407, 0.6723, 0.6205], ["Ga", 0.8446, 0.1747, 0.6214], ["N", 0.1682, 0.6692, 0.6063], ["N", 0.3439, 0.0038, 0.6063], ["N", 0.1749, 0.1672, 0.606], ["N", 0.3398, 0.5007, 0.6064], ["N", 0.4978, 0.8337, 0.6077], ["N", 0.502, 0.3333, 0.6065], ["N", 0.6718, 0.6683, 0.6067], ["N", 0.8337, 0.0028, 0.6067], ["N", 0.6787, 0.1735, 0.6053], ["N", 0.8394, 0.5072, 0.6058], ["N", 0.0071, 0.8373, 0.6072], ["N", 0.0116, 0.3414, 0.6076], ["Ga", 0.1668, 0.6668, 0.5635], ["Ga", 0.3347, 0.0008, 0.5635], ["Ga", 0.1684, 0.1673, 0.5633], ["Ga", 0.3338, 0.4999, 0.5634], ["Ga", 0.4989, 0.8332, 0.5639], ["Ga", 0.4989, 0.3327, 0.5632], ["Ga", 0.6672, 0.6666, 0.5633], ["Ga", 0.8331, 0.0008, 0.5633], ["Ga", 0.6682, 0.1667, 0.5627], ["Ga", 0.8351, 0.5016, 0.5628], ["Ga", 0.0013, 0.8337, 0.5635], ["Ga", 0.0018, 0.3347, 0.5641], ["N", 0.0, 0.5, 0.5492], ["N", 0.1667, 0.8333, 0.5492], ["N", 0.0, 0.0, 0.5492], ["N", 0.1667, 0.3333, 0.5492], ["N", 0.3333, 0.6667, 0.5492], ["N", 0.3333, 0.1667, 0.5492], ["N", 0.5, 0.5, 0.5492], ["N", 0.6667, 0.8333, 0.5492], ["N", 0.5, 0.0, 0.5492], ["N", 0.6667, 0.3333, 0.5492], ["N", 0.8333, 0.6667, 0.5492], ["N", 0.8333, 0.1667, 0.5492], ["Ga", 0.0, 0.5, 0.5059], ["Ga", 0.1667, 0.8333, 0.5059], ["Ga", 0.0, 0.0, 0.5059], ["Ga", 0.1667, 0.3333, 0.5059], ["Ga", 0.3333, 0.6667, 0.5059], ["Ga", 0.3333, 0.1667, 0.5059], ["Ga", 0.5, 0.5, 0.5059], ["Ga", 0.6667, 0.8333, 0.5059], ["Ga", 0.5, 0.0, 0.5059], ["Ga", 0.6667, 0.3333, 0.5059], ["Ga", 0.8333, 0.6667, 0.5059], ["Ga", 0.8333, 0.1667, 0.5059], ["N", 0.1667, 0.6667, 0.4917], ["N", 0.3333, 1.0, 0.4917], ["N", 0.1667, 0.1667, 0.4917], ["N", 0.3333, 0.5, 0.4917], ["N", 0.5, 0.8333, 0.4917], ["N", 0.5, 0.3333, 0.4917], ["N", 0.6667, 0.6667, 0.4917], ["N", 0.8333, 1.0, 0.4917], ["N", 0.6667, 0.1667, 0.4917], ["N", 0.8333, 0.5, 0.4917], ["N", 0.0, 0.8333, 0.4917], ["N", 1.0, 0.3333, 0.4917], ["Ga", 0.1667, 0.6667, 0.4484], ["Ga", 0.3333, 1.0, 0.4484], ["Ga", 0.1667, 0.1667, 0.4484], ["Ga", 0.3333, 0.5, 0.4484], ["Ga", 0.5, 0.8333, 0.4484], ["Ga", 0.5, 0.3333, 0.4484], ["Ga", 0.6667, 0.6667, 0.4484], ["Ga", 0.8333, 1.0, 0.4484], ["Ga", 0.6667, 0.1667, 0.4484], ["Ga", 0.8333, 0.5, 0.4484], ["Ga", 0.0, 0.8333, 0.4484], ["Ga", 1.0, 0.3333, 0.4484], ["N", 0.0, 0.5, 0.4342], ["N", 0.1667, 0.8333, 0.4342], ["N", 0.0, 0.0, 0.4342], ["N", 0.1667, 0.3333, 0.4342], ["N", 0.3333, 0.6667, 0.4342], ["N", 0.3333, 0.1667, 0.4342], ["N", 0.5, 0.5, 0.4342], ["N", 0.6667, 0.8333, 0.4342], ["N", 0.5, 0.0, 0.4342], ["N", 0.6667, 0.3333, 0.4342], ["N", 0.8333, 0.6667, 0.4342], ["N", 0.8333, 0.1667, 0.4342], ["Ga", 0.0, 0.5, 0.3909], ["Ga", 0.1667, 0.8333, 0.3909], ["Ga", 0.0, 0.0, 0.3909], ["Ga", 0.1667, 0.3333, 0.3909], ["Ga", 0.3333, 0.6667, 0.3909], ["Ga", 0.3333, 0.1667, 0.3909], ["Ga", 0.5, 0.5, 0.3909], ["Ga", 0.6667, 0.8333, 0.3909], ["Ga", 0.5, 0.0, 0.3909], ["Ga", 0.6667, 0.3333, 0.3909], ["Ga", 0.8333, 0.6667, 0.3909], ["Ga", 0.8333, 0.1667, 0.3909], ["N", 0.1667, 0.6667, 0.3768], ["N", 0.3333, 1.0, 0.3768], ["N", 0.1667, 0.1667, 0.3768], ["N", 0.3333, 0.5, 0.3768], ["N", 0.5, 0.8333, 0.3768], ["N", 0.5, 0.3333, 0.3768], ["N", 0.6667, 0.6667, 0.3768], ["N", 0.8333, 1.0, 0.3768], ["N", 0.6667, 0.1667, 0.3768], ["N", 0.8333, 0.5, 0.3768], ["N", 0.0, 0.8333, 0.3768], ["N", 1.0, 0.3333, 0.3768], ["H", 0.3333, 1.0, 0.3542], ["H", 0.1667, 0.1667, 0.3542], ["H", 0.3333, 0.5, 0.3542], ["H", 0.5, 0.8333, 0.3542], ["H", 0.6667, 0.6667, 0.3542], ["H", 0.6667, 0.1667, 0.3542], ["H", 0.8333, 0.5, 0.3542], ["H", 0.0, 0.8333, 0.3542], ["H", 1.0, 0.3333, 0.3542], ["Ga", 0.9986, 0.4993, 0.0001], ["Ga", 0.159, 0.8392, 0.0011], ["Ga", 0.9879, 0.9952, 0.0004], ["Ga", 0.1687, 0.3386, 0.0], ["Ga", 0.327, 0.6727, 0.0003], ["Ga", 0.3264, 0.1676, 0.9985], ["Ga", 0.4994, 0.506, 0.0001], ["Ga", 0.663, 0.8361, 0.0003], ["Ga", 0.4943, 0.0038, 0.0019], ["Ga", 0.6681, 0.3371, 0.9993], ["Ga", 0.8335, 0.6663, 0.0017], ["Ga", 0.8343, 0.1692, 0.9998], ["N", 0.1603, 0.6703, 0.0141], ["N", 0.3291, 0.0047, 0.0148], ["N", 0.1597, 0.1661, 0.0132], ["N", 0.333, 0.5072, 0.0141], ["N", 0.4959, 0.8361, 0.0144], ["N", 0.4973, 0.3348, 0.0128], ["N", 0.6667, 0.6705, 0.0141], ["N", 0.8269, 0.0021, 0.015], ["N", 0.6659, 0.1693, 0.0133], ["N", 0.8327, 0.4992, 0.015], ["N", 0.9943, 0.8342, 0.0158], ["N", 0.9999, 0.334, 0.0144], ["Ga", 0.1657, 0.667, 0.0574], ["Ga", 0.3327, 0.001, 0.0577], ["Ga", 0.1659, 0.1665, 0.0569], ["Ga", 0.3335, 0.501, 0.0573], ["Ga", 0.4997, 0.8334, 0.0576], ["Ga", 0.4996, 0.3331, 0.0567], ["Ga", 0.6668, 0.6672, 0.0574], ["Ga", 0.8328, 0.0004, 0.0577], ["Ga", 0.6673, 0.1675, 0.0572], ["Ga", 0.8334, 0.4996, 0.0577], ["Ga", 0.9995, 0.8336, 0.0582], ["Ga", 0.0, 0.3332, 0.0575], ["N", 0.0, 0.5, 0.0716], ["N", 0.1667, 0.8333, 0.0716], ["N", 0.0, 0.0, 0.0716], ["N", 0.1667, 0.3333, 0.0716], ["N", 0.3333, 0.6667, 0.0716], ["N", 0.3333, 0.1667, 0.0716], ["N", 0.5, 0.5, 0.0716], ["N", 0.6667, 0.8333, 0.0716], ["N", 0.5, 0.0, 0.0716], ["N", 0.6667, 0.3333, 0.0716], ["N", 0.8333, 0.6667, 0.0716], ["N", 0.8333, 0.1667, 0.0716], ["Ga", 0.0, 0.5, 0.1149], ["Ga", 0.1667, 0.8333, 0.1149], ["Ga", 0.0, 0.0, 0.1149], ["Ga", 0.1667, 0.3333, 0.1149], ["Ga", 0.3333, 0.6667, 0.1149], ["Ga", 0.3333, 0.1667, 0.1149], ["Ga", 0.5, 0.5, 0.1149], ["Ga", 0.6667, 0.8333, 0.1149], ["Ga", 0.5, 0.0, 0.1149], ["Ga", 0.6667, 0.3333, 0.1149], ["Ga", 0.8333, 0.6667, 0.1149], ["Ga", 0.8333, 0.1667, 0.1149], ["N", 0.1667, 0.6667, 0.1291], ["N", 0.3333, 1.0, 0.1291], ["N", 0.1667, 0.1667, 0.1291], ["N", 0.3333, 0.5, 0.1291], ["N", 0.5, 0.8333, 0.1291], ["N", 0.5, 0.3333, 0.1291], ["N", 0.6667, 0.6667, 0.1291], ["N", 0.8333, 1.0, 0.1291], ["N", 0.6667, 0.1667, 0.1291], ["N", 0.8333, 0.5, 0.1291], ["N", 0.0, 0.8333, 0.1291], ["N", 1.0, 0.3333, 0.1291], ["Ga", 0.1667, 0.6667, 0.1724], ["Ga", 0.3333, 1.0, 0.1724], ["Ga", 0.1667, 0.1667, 0.1724], ["Ga", 0.3333, 0.5, 0.1724], ["Ga", 0.5, 0.8333, 0.1724], ["Ga", 0.5, 0.3333, 0.1724], ["Ga", 0.6667, 0.6667, 0.1724], ["Ga", 0.8333, 1.0, 0.1724], ["Ga", 0.6667, 0.1667, 0.1724], ["Ga", 0.8333, 0.5, 0.1724], ["Ga", 0.0, 0.8333, 0.1724], ["Ga", 1.0, 0.3333, 0.1724], ["N", 0.0, 0.5, 0.1866], ["N", 0.1667, 0.8333, 0.1866], ["N", 0.0, 0.0, 0.1866], ["N", 0.1667, 0.3333, 0.1866], ["N", 0.3333, 0.6667, 0.1866], ["N", 0.3333, 0.1667, 0.1866], ["N", 0.5, 0.5, 0.1866], ["N", 0.6667, 0.8333, 0.1866], ["N", 0.5, 0.0, 0.1866], ["N", 0.6667, 0.3333, 0.1866], ["N", 0.8333, 0.6667, 0.1866], ["N", 0.8333, 0.1667, 0.1866], ["Ga", 0.0, 0.5, 0.2299], ["Ga", 0.1667, 0.8333, 0.2299], ["Ga", 0.0, 0.0, 0.2299], ["Ga", 0.1667, 0.3333, 0.2299], ["Ga", 0.3333, 0.6667, 0.2299], ["Ga", 0.3333, 0.1667, 0.2299], ["Ga", 0.5, 0.5, 0.2299], ["Ga", 0.6667, 0.8333, 0.2299], ["Ga", 0.5, 0.0, 0.2299], ["Ga", 0.6667, 0.3333, 0.2299], ["Ga", 0.8333, 0.6667, 0.2299], ["Ga", 0.8333, 0.1667, 0.2299], ["N", 0.1667, 0.6667, 0.244], ["N", 0.3333, 1.0, 0.244], ["N", 0.1667, 0.1667, 0.244], ["N", 0.3333, 0.5, 0.244], ["N", 0.5, 0.8333, 0.244], ["N", 0.5, 0.3333, 0.244], ["N", 0.6667, 0.6667, 0.244], ["N", 0.8333, 1.0, 0.244], ["N", 0.6667, 0.1667, 0.244], ["N", 0.8333, 0.5, 0.244], ["N", 0.0, 0.8333, 0.244], ["N", 1.0, 0.3333, 0.244], ["H", 0.3333, 1.0, 0.2666], ["H", 0.1667, 0.1667, 0.2666], ["H", 0.3333, 0.5, 0.2666], ["H", 0.5, 0.8333, 0.2666], ["H", 0.6667, 0.6667, 0.2666], ["H", 0.6667, 0.1667, 0.2666], ["H", 0.8333, 0.5, 0.2666], ["H", 0.0, 0.8333, 0.2666], ["H", 1.0, 0.3333, 0.2666], ["O", 0.724, 0.8515, 0.8484], ["O", 0.5284, 0.7613, 0.7651], ["Hf", 0.3093, 0.7016, 0.7389], ["O", 0.3119, 0.6941, 0.9592], ["O", 0.2054, 0.8462, 0.6613], ["Hf", 0.8293, 0.5669, 0.8229], ["O", 0.985, 0.4717, 0.9593], ["Lu", 0.1962, 0.3243, 0.87], ["O", 0.0418, 0.9434, 0.7715], ["O", 0.6995, 0.5367, 0.9091], ["O", 0.1383, 0.5601, 0.7177], ["O", 0.7414, 0.096, 0.773], ["O", 0.675, 0.371, 0.7132], ["O", 0.8435, 0.6774, 0.6641], ["Hf", 0.7224, 0.2329, 0.6851], ["O", 0.8425, 0.1671, 0.9579], ["O", 0.3354, 0.1094, 0.7249], ["O", 0.7611, 0.1811, 0.8347], ["O", 0.6488, 0.811, 0.6604], ["O", 0.7226, 0.0469, 0.8921], ["Lu", 0.27, 0.7761, 0.8163], ["O", 0.9495, 0.9579, 0.9609], ["Lu", 0.7664, 0.7577, 0.9339], ["O", 0.4745, 0.3841, 0.7536], ["O", 0.2583, 0.9683, 0.906], ["O", 0.6705, 0.6539, 0.714], ["Hf", 0.3114, 0.8603, 0.9379], ["O", 0.4858, 0.8472, 0.8237], ["Hf", 0.553, 0.5328, 0.8777], ["Lu", 0.0572, 0.5322, 0.8773], ["O", 0.5318, 0.2429, 0.8984], ["Lu", 0.1058, 0.0229, 0.8151], ["O", 0.9312, 0.8844, 0.9021], ["O", 0.1809, 0.3695, 0.9594], ["O", 0.9954, 0.0181, 0.6591], ["Hf", 0.5527, 0.5913, 0.7525], ["O", 0.1131, 0.4291, 0.8449], ["Lu", 0.1722, 0.1312, 0.6874], ["O", 0.2588, 0.9541, 0.8063], ["O", 0.9583, 0.764, 0.833], ["O", 0.7206, 0.6728, 0.7801], ["Lu", 0.9577, 0.2993, 0.8155], ["Lu", 0.5404, 0.8329, 0.8711], ["O", 0.5207, 0.5011, 0.6626], ["O", 0.4785, 0.0033, 0.9602], ["Lu", 0.4999, 0.3412, 0.9372], ["Lu", 0.8853, 0.7927, 0.7464], ["O", 0.3692, 0.5475, 0.7292], ["Hf", 0.8535, 0.5116, 0.9337], ["Hf", 0.4517, 0.3503, 0.8076], ["O", 0.8666, 0.2131, 0.6622], ["O", 0.5009, 0.5177, 0.9593], ["Lu", 0.2332, 0.9496, 0.7576], ["Lu", 0.1193, 0.0325, 0.9338], ["Lu", 0.061, 0.8197, 0.8764], ["Lu", 0.3796, 0.9887, 0.6885], ["O", 0.656, 0.8407, 0.9592], ["Lu", 0.2492, 0.3506, 0.7581], ["Lu", 0.8889, 0.0184, 0.8724], ["Lu", 0.3667, 0.5629, 0.9327], ["Lu", 0.054, 0.7068, 0.6922], ["Hf", 0.6809, 0.5088, 0.6838], ["O", 0.4965, 0.0738, 0.853], ["Lu", 0.8351, 0.8715, 0.6843], ["O", 0.2376, 0.8261, 0.7216], ["O", 0.1616, 0.0381, 0.8618], ["O", 0.1846, 0.31, 0.662], ["O", 0.9963, 0.5211, 0.6629], ["O", 0.4714, 0.8218, 0.7101], ["O", 0.2574, 0.2193, 0.793], ["O", 0.4539, 0.6118, 0.8539], ["O", 0.0175, 0.8922, 0.708], ["O", 0.8797, 0.3593, 0.9074], ["Hf", 0.3698, 0.1181, 0.8728], ["O", 0.2941, 0.6098, 0.6608], ["O", 0.4514, 0.8577, 0.9103], ["O", 0.6877, 0.3606, 0.6579], ["O", 0.8441, 0.6532, 0.9611], ["O", 0.5989, 0.1024, 0.7175], ["O", 0.8477, 0.4645, 0.8561], ["O", 0.561, 0.0624, 0.6607], ["O", 0.7906, 0.9506, 0.7264], ["O", 0.6303, 0.5223, 0.8335], ["O", 0.6793, 0.3544, 0.9582], ["O", 0.0195, 0.1525, 0.837], ["Lu", 0.7101, 0.2379, 0.875], ["O", 0.3136, 0.1786, 0.9573], ["Lu", 0.6502, 0.0031, 0.9371], ["Lu", 0.5768, 0.0712, 0.8083], ["O", 0.3847, 0.2971, 0.8503], ["O", 0.1212, 0.2342, 0.722], ["O", 0.1639, 0.8765, 0.961], ["O", 0.052, 0.3336, 0.7721], ["O", 0.3405, 0.1414, 0.663], ["Lu", 0.5347, 0.23, 0.745], ["Hf", 0.0131, 0.3167, 0.9339], ["Hf", 0.6079, 0.9503, 0.7432], ["O", 0.1902, 0.6655, 0.7751], ["O", 0.4475, 0.9621, 0.7649], ["O", 0.8919, 0.4683, 0.7956], ["O", 0.0509, 0.1853, 0.9054], ["O", 0.5779, 0.6938, 0.9044], ["O", 0.8921, 0.3083, 0.7172], ["Lu", 0.5846, 0.7143, 0.8146], ["O", 0.9271, 0.6335, 0.7336], ["O", 0.1851, 0.7323, 0.8585], ["Lu", 0.9233, 0.1662, 0.7421], ["O", 0.1738, 0.4689, 0.9052], ["Lu", 0.9819, 0.4946, 0.753], ["Lu", 0.0791, 0.4031, 0.6831], ["Lu", 0.4712, 0.6553, 0.6837], ["O", 0.0139, 0.6576, 0.9092], ["O", 0.3879, 0.4051, 0.9026], ["O", 0.5506, 0.2494, 0.794], ["O", 0.4257, 0.5123, 0.7924]]}, "structure_after_r2scan": {"lattice_angstrom": [[9.567, 5.524, 0.0], [-9.567, 5.524, 0.0], [0.0, 0.0, 45.197]], "sites_fractional": [["Ga", 0.0043, 0.5029, 0.6202], ["Ga", 0.175, 0.8352, 0.6198], ["Ga", 0.0035, 0.0012, 0.6206], ["Ga", 0.1777, 0.3315, 0.6214], ["Ga", 0.3295, 0.6601, 0.6208], ["Ga", 0.3398, 0.162, 0.6217], ["Ga", 0.5072, 0.4972, 0.6217], ["Ga", 0.6665, 0.8303, 0.6206], ["Ga", 0.5114, 0.0055, 0.6198], ["Ga", 0.6742, 0.3363, 0.6181], ["Ga", 0.8395, 0.6685, 0.6212], ["Ga", 0.8412, 0.1701, 0.6213], ["N", 0.1692, 0.6667, 0.6056], ["N", 0.3421, 0.0002, 0.6059], ["N", 0.1728, 0.1638, 0.6067], ["N", 0.3417, 0.498, 0.6067], ["N", 0.5003, 0.8316, 0.6073], ["N", 0.5033, 0.331, 0.6069], ["N", 0.6718, 0.6655, 0.6069], ["N", 0.8343, 0.9999, 0.6074], ["N", 0.677, 0.1711, 0.6055], ["N", 0.8392, 0.5045, 0.6057], ["N", 0.0049, 0.8346, 0.6072], ["N", 0.0095, 0.3357, 0.6073], ["Ga", 0.1671, 0.6666, 0.5631], ["Ga", 0.3345, 0.0005, 0.5632], ["Ga", 0.1678, 0.1665, 0.5637], ["Ga", 0.3343, 0.4994, 0.5637], ["Ga", 0.4994, 0.8328, 0.5638], ["Ga", 0.4995, 0.3329, 0.5635], ["Ga", 0.6672, 0.6661, 0.5636], ["Ga", 0.8333, 0.0003, 0.5638], ["Ga", 0.6682, 0.1671, 0.5629], ["Ga", 0.8346, 0.5014, 0.563], ["Ga", 0.0004, 0.8334, 0.5637], ["Ga", 0.0016, 0.3339, 0.5639], ["N", 0.0, 0.5, 0.5492], ["N", 0.1667, 0.8333, 0.5492], ["N", 0.0, 0.0, 0.5492], ["N", 0.1667, 0.3333, 0.5492], ["N", 0.3333, 0.6667, 0.5492], ["N", 0.3333, 0.1667, 0.5492], ["N", 0.5, 0.5, 0.5492], ["N", 0.6667, 0.8333, 0.5492], ["N", 0.5, 0.0, 0.5492], ["N", 0.6667, 0.3333, 0.5492], ["N", 0.8333, 0.6667, 0.5492], ["N", 0.8333, 0.1667, 0.5492], ["Ga", 0.0, 0.5, 0.5059], ["Ga", 0.1667, 0.8333, 0.5059], ["Ga", 0.0, 0.0, 0.5059], ["Ga", 0.1667, 0.3333, 0.5059], ["Ga", 0.3333, 0.6667, 0.5059], ["Ga", 0.3333, 0.1667, 0.5059], ["Ga", 0.5, 0.5, 0.5059], ["Ga", 0.6667, 0.8333, 0.5059], ["Ga", 0.5, 0.0, 0.5059], ["Ga", 0.6667, 0.3333, 0.5059], ["Ga", 0.8333, 0.6667, 0.5059], ["Ga", 0.8333, 0.1667, 0.5059], ["N", 0.1667, 0.6667, 0.4917], ["N", 0.3333, 1.0, 0.4917], ["N", 0.1667, 0.1667, 0.4917], ["N", 0.3333, 0.5, 0.4917], ["N", 0.5, 0.8333, 0.4917], ["N", 0.5, 0.3333, 0.4917], ["N", 0.6667, 0.6667, 0.4917], ["N", 0.8333, 1.0, 0.4917], ["N", 0.6667, 0.1667, 0.4917], ["N", 0.8333, 0.5, 0.4917], ["N", 0.0, 0.8333, 0.4917], ["N", 1.0, 0.3333, 0.4917], ["Ga", 0.1667, 0.6667, 0.4484], ["Ga", 0.3333, 1.0, 0.4484], ["Ga", 0.1667, 0.1667, 0.4484], ["Ga", 0.3333, 0.5, 0.4484], ["Ga", 0.5, 0.8333, 0.4484], ["Ga", 0.5, 0.3333, 0.4484], ["Ga", 0.6667, 0.6667, 0.4484], ["Ga", 0.8333, 1.0, 0.4484], ["Ga", 0.6667, 0.1667, 0.4484], ["Ga", 0.8333, 0.5, 0.4484], ["Ga", 0.0, 0.8333, 0.4484], ["Ga", 1.0, 0.3333, 0.4484], ["N", 0.0, 0.5, 0.4342], ["N", 0.1667, 0.8333, 0.4342], ["N", 0.0, 0.0, 0.4342], ["N", 0.1667, 0.3333, 0.4342], ["N", 0.3333, 0.6667, 0.4342], ["N", 0.3333, 0.1667, 0.4342], ["N", 0.5, 0.5, 0.4342], ["N", 0.6667, 0.8333, 0.4342], ["N", 0.5, 0.0, 0.4342], ["N", 0.6667, 0.3333, 0.4342], ["N", 0.8333, 0.6667, 0.4342], ["N", 0.8333, 0.1667, 0.4342], ["Ga", 0.0, 0.5, 0.3909], ["Ga", 0.1667, 0.8333, 0.3909], ["Ga", 0.0, 0.0, 0.3909], ["Ga", 0.1667, 0.3333, 0.3909], ["Ga", 0.3333, 0.6667, 0.3909], ["Ga", 0.3333, 0.1667, 0.3909], ["Ga", 0.5, 0.5, 0.3909], ["Ga", 0.6667, 0.8333, 0.3909], ["Ga", 0.5, 0.0, 0.3909], ["Ga", 0.6667, 0.3333, 0.3909], ["Ga", 0.8333, 0.6667, 0.3909], ["Ga", 0.8333, 0.1667, 0.3909], ["N", 0.1667, 0.6667, 0.3768], ["N", 0.3333, 1.0, 0.3768], ["N", 0.1667, 0.1667, 0.3768], ["N", 0.3333, 0.5, 0.3768], ["N", 0.5, 0.8333, 0.3768], ["N", 0.5, 0.3333, 0.3768], ["N", 0.6667, 0.6667, 0.3768], ["N", 0.8333, 1.0, 0.3768], ["N", 0.6667, 0.1667, 0.3768], ["N", 0.8333, 0.5, 0.3768], ["N", 0.0, 0.8333, 0.3768], ["N", 1.0, 0.3333, 0.3768], ["H", 0.3333, 1.0, 0.3542], ["H", 0.1667, 0.1667, 0.3542], ["H", 0.3333, 0.5, 0.3542], ["H", 0.5, 0.8333, 0.3542], ["H", 0.6667, 0.6667, 0.3542], ["H", 0.6667, 0.1667, 0.3542], ["H", 0.8333, 0.5, 0.3542], ["H", 0.0, 0.8333, 0.3542], ["H", 1.0, 0.3333, 0.3542], ["Ga", 0.9984, 0.4969, 0.0002], ["Ga", 0.1597, 0.8402, 0.0018], ["Ga", 0.9886, 0.9953, 0.0011], ["Ga", 0.1642, 0.3319, 0.0008], ["Ga", 0.3243, 0.6688, 0.0007], ["Ga", 0.3291, 0.1691, 0.998], ["Ga", 0.4988, 0.5068, 0.9996], ["Ga", 0.6612, 0.8358, 0.0018], ["Ga", 0.4888, 0.9985, 0.9996], ["Ga", 0.6678, 0.3371, 0.9985], ["Ga", 0.8353, 0.6649, 0.0027], ["Ga", 0.8317, 0.1671, 0.998], ["N", 0.1586, 0.6693, 0.0144], ["N", 0.3301, 0.0057, 0.0147], ["N", 0.1615, 0.1632, 0.0137], ["N", 0.3299, 0.5029, 0.0139], ["N", 0.4927, 0.8338, 0.0146], ["N", 0.4987, 0.3365, 0.0125], ["N", 0.6675, 0.6698, 0.0142], ["N", 0.8272, 0.0028, 0.0149], ["N", 0.6625, 0.1663, 0.0119], ["N", 0.8323, 0.4967, 0.015], ["N", 0.9942, 0.8341, 0.0163], ["N", 0.9963, 0.3304, 0.0144], ["Ga", 0.1652, 0.6668, 0.0575], ["Ga", 0.3335, 0.0015, 0.0575], ["Ga", 0.1664, 0.1659, 0.057], ["Ga", 0.333, 0.5004, 0.0572], ["Ga", 0.4988, 0.8336, 0.0576], ["Ga", 0.4998, 0.3334, 0.0564], ["Ga", 0.6667, 0.667, 0.0575], ["Ga", 0.833, 0.0011, 0.0577], ["Ga", 0.6665, 0.1667, 0.0563], ["Ga", 0.8332, 0.499, 0.0577], ["Ga", 0.9996, 0.8337, 0.0585], ["Ga", 0.9991, 0.3324, 0.0573], ["N", 0.0, 0.5, 0.0716], ["N", 0.1667, 0.8333, 0.0716], ["N", 0.0, 0.0, 0.0716], ["N", 0.1667, 0.3333, 0.0716], ["N", 0.3333, 0.6667, 0.0716], ["N", 0.3333, 0.1667, 0.0716], ["N", 0.5, 0.5, 0.0716], ["N", 0.6667, 0.8333, 0.0716], ["N", 0.5, 0.0, 0.0716], ["N", 0.6667, 0.3333, 0.0716], ["N", 0.8333, 0.6667, 0.0716], ["N", 0.8333, 0.1667, 0.0716], ["Ga", 0.0, 0.5, 0.1149], ["Ga", 0.1667, 0.8333, 0.1149], ["Ga", 0.0, 0.0, 0.1149], ["Ga", 0.1667, 0.3333, 0.1149], ["Ga", 0.3333, 0.6667, 0.1149], ["Ga", 0.3333, 0.1667, 0.1149], ["Ga", 0.5, 0.5, 0.1149], ["Ga", 0.6667, 0.8333, 0.1149], ["Ga", 0.5, 0.0, 0.1149], ["Ga", 0.6667, 0.3333, 0.1149], ["Ga", 0.8333, 0.6667, 0.1149], ["Ga", 0.8333, 0.1667, 0.1149], ["N", 0.1667, 0.6667, 0.1291], ["N", 0.3333, 1.0, 0.1291], ["N", 0.1667, 0.1667, 0.1291], ["N", 0.3333, 0.5, 0.1291], ["N", 0.5, 0.8333, 0.1291], ["N", 0.5, 0.3333, 0.1291], ["N", 0.6667, 0.6667, 0.1291], ["N", 0.8333, 1.0, 0.1291], ["N", 0.6667, 0.1667, 0.1291], ["N", 0.8333, 0.5, 0.1291], ["N", 0.0, 0.8333, 0.1291], ["N", 1.0, 0.3333, 0.1291], ["Ga", 0.1667, 0.6667, 0.1724], ["Ga", 0.3333, 1.0, 0.1724], ["Ga", 0.1667, 0.1667, 0.1724], ["Ga", 0.3333, 0.5, 0.1724], ["Ga", 0.5, 0.8333, 0.1724], ["Ga", 0.5, 0.3333, 0.1724], ["Ga", 0.6667, 0.6667, 0.1724], ["Ga", 0.8333, 1.0, 0.1724], ["Ga", 0.6667, 0.1667, 0.1724], ["Ga", 0.8333, 0.5, 0.1724], ["Ga", 0.0, 0.8333, 0.1724], ["Ga", 1.0, 0.3333, 0.1724], ["N", 0.0, 0.5, 0.1866], ["N", 0.1667, 0.8333, 0.1866], ["N", 0.0, 0.0, 0.1866], ["N", 0.1667, 0.3333, 0.1866], ["N", 0.3333, 0.6667, 0.1866], ["N", 0.3333, 0.1667, 0.1866], ["N", 0.5, 0.5, 0.1866], ["N", 0.6667, 0.8333, 0.1866], ["N", 0.5, 0.0, 0.1866], ["N", 0.6667, 0.3333, 0.1866], ["N", 0.8333, 0.6667, 0.1866], ["N", 0.8333, 0.1667, 0.1866], ["Ga", 0.0, 0.5, 0.2299], ["Ga", 0.1667, 0.8333, 0.2299], ["Ga", 0.0, 0.0, 0.2299], ["Ga", 0.1667, 0.3333, 0.2299], ["Ga", 0.3333, 0.6667, 0.2299], ["Ga", 0.3333, 0.1667, 0.2299], ["Ga", 0.5, 0.5, 0.2299], ["Ga", 0.6667, 0.8333, 0.2299], ["Ga", 0.5, 0.0, 0.2299], ["Ga", 0.6667, 0.3333, 0.2299], ["Ga", 0.8333, 0.6667, 0.2299], ["Ga", 0.8333, 0.1667, 0.2299], ["N", 0.1667, 0.6667, 0.244], ["N", 0.3333, 1.0, 0.244], ["N", 0.1667, 0.1667, 0.244], ["N", 0.3333, 0.5, 0.244], ["N", 0.5, 0.8333, 0.244], ["N", 0.5, 0.3333, 0.244], ["N", 0.6667, 0.6667, 0.244], ["N", 0.8333, 1.0, 0.244], ["N", 0.6667, 0.1667, 0.244], ["N", 0.8333, 0.5, 0.244], ["N", 0.0, 0.8333, 0.244], ["N", 1.0, 0.3333, 0.244], ["H", 0.3333, 1.0, 0.2666], ["H", 0.1667, 0.1667, 0.2666], ["H", 0.3333, 0.5, 0.2666], ["H", 0.5, 0.8333, 0.2666], ["H", 0.6667, 0.6667, 0.2666], ["H", 0.6667, 0.1667, 0.2666], ["H", 0.8333, 0.5, 0.2666], ["H", 0.0, 0.8333, 0.2666], ["H", 1.0, 0.3333, 0.2666], ["O", 0.6884, 0.8033, 0.8537], ["O", 0.4853, 0.7379, 0.7649], ["Hf", 0.2839, 0.6723, 0.7364], ["O", 0.2968, 0.6781, 0.9604], ["O", 0.1903, 0.8373, 0.6601], ["Hf", 0.8129, 0.5791, 0.8225], ["O", 0.9846, 0.4647, 0.9595], ["Lu", 0.2369, 0.361, 0.8744], ["O", 0.9961, 0.898, 0.7721], ["O", 0.7279, 0.5637, 0.9079], ["O", 0.1082, 0.5338, 0.7166], ["O", 0.7243, 0.0724, 0.7743], ["O", 0.6251, 0.3281, 0.7122], ["O", 0.8431, 0.6705, 0.6641], ["Hf", 0.6971, 0.2083, 0.6853], ["O", 0.83, 0.1607, 0.9557], ["O", 0.3027, 0.0924, 0.7228], ["O", 0.754, 0.1945, 0.8322], ["O", 0.6529, 0.8046, 0.6611], ["O", 0.7103, 0.0425, 0.8904], ["Lu", 0.2565, 0.7648, 0.8112], ["O", 0.9533, 0.9617, 0.9613], ["Lu", 0.7819, 0.7701, 0.9379], ["O", 0.4497, 0.3669, 0.7565], ["O", 0.2557, 0.9683, 0.9067], ["O", 0.6578, 0.6365, 0.7177], ["Hf", 0.2675, 0.8214, 0.9359], ["O", 0.474, 0.8403, 0.8219], ["Hf", 0.5932, 0.5946, 0.8778], ["Lu", 0.0567, 0.5221, 0.8748], ["O", 0.5331, 0.2425, 0.8972], ["Lu", 0.0779, 0.9871, 0.8143], ["O", 0.9383, 0.8822, 0.9037], ["O", 0.1523, 0.3224, 0.9605], ["O", 0.9959, 0.0039, 0.6615], ["Hf", 0.5225, 0.5735, 0.753], ["O", 0.0935, 0.3872, 0.8472], ["Lu", 0.1765, 0.1386, 0.6867], ["O", 0.2287, 0.9264, 0.8004], ["O", 0.9327, 0.768, 0.8371], ["O", 0.6832, 0.665, 0.7819], ["Lu", 0.9498, 0.2448, 0.8171], ["Lu", 0.5212, 0.8485, 0.8695], ["O", 0.5308, 0.4984, 0.6636], ["O", 0.4599, 0.9787, 0.9585], ["Lu", 0.5066, 0.3533, 0.9352], ["Lu", 0.853, 0.7136, 0.7502], ["O", 0.3442, 0.5203, 0.7281], ["Hf", 0.8644, 0.5177, 0.9339], ["Hf", 0.4236, 0.3315, 0.8087], ["O", 0.8522, 0.2, 0.6624], ["O", 0.5042, 0.5272, 0.959], ["Lu", 0.1854, 0.9245, 0.7521], ["Lu", 0.1268, 0.0456, 0.9344], ["Lu", 0.059, 0.8117, 0.877], ["Lu", 0.3625, 0.974, 0.687], ["O", 0.6518, 0.8394, 0.961], ["Lu", 0.2226, 0.3315, 0.7589], ["Lu", 0.8706, 0.992, 0.8745], ["Lu", 0.3976, 0.6045, 0.9299], ["Lu", 0.0403, 0.6845, 0.6893], ["Hf", 0.6873, 0.4981, 0.6875], ["O", 0.4887, 0.0471, 0.855], ["Lu", 0.8334, 0.8582, 0.6874], ["O", 0.2212, 0.8051, 0.7202], ["O", 0.1657, 0.0125, 0.8582], ["O", 0.179, 0.3089, 0.6621], ["O", 0.9988, 0.5087, 0.6607], ["O", 0.4522, 0.8005, 0.7103], ["O", 0.2266, 0.1997, 0.7939], ["O", 0.4239, 0.6015, 0.8589], ["O", 0.9948, 0.8488, 0.7147], ["O", 0.8823, 0.3679, 0.9055], ["Hf", 0.3668, 0.107, 0.8728], ["O", 0.3053, 0.6204, 0.6601], ["O", 0.4197, 0.8166, 0.9106], ["O", 0.6945, 0.3569, 0.6589], ["O", 0.8589, 0.6573, 0.9621], ["O", 0.5663, 0.0764, 0.7169], ["O", 0.8544, 0.4721, 0.8517], ["O", 0.5463, 0.0473, 0.66], ["O", 0.7563, 0.9442, 0.7226], ["O", 0.6123, 0.5215, 0.8346], ["O", 0.6863, 0.3677, 0.9572], ["O", 0.9562, 0.0743, 0.8333], ["Lu", 0.7108, 0.2429, 0.8744], ["O", 0.3263, 0.1886, 0.9567], ["Lu", 0.633, 0.9882, 0.9365], ["Lu", 0.567, 0.0671, 0.8072], ["O", 0.3648, 0.2744, 0.851], ["O", 0.0985, 0.2157, 0.7224], ["O", 0.1628, 0.8805, 0.9621], ["O", 0.0232, 0.3173, 0.7728], ["O", 0.3372, 0.1363, 0.6621], ["Lu", 0.4969, 0.1988, 0.746], ["Hf", 0.0132, 0.3112, 0.9332], ["Hf", 0.5807, 0.9321, 0.7432], ["O", 0.1659, 0.637, 0.7729], ["O", 0.4394, 0.9748, 0.7655], ["O", 0.8728, 0.5589, 0.7824], ["O", 0.0586, 0.1852, 0.9037], ["O", 0.6078, 0.7375, 0.9075], ["O", 0.8633, 0.2815, 0.7183], ["Lu", 0.5478, 0.6926, 0.8149], ["O", 0.8659, 0.5609, 0.7205], ["O", 0.1705, 0.7183, 0.8539], ["Lu", 0.8975, 0.1393, 0.7423], ["O", 0.1821, 0.4748, 0.907], ["Lu", 0.9545, 0.4675, 0.7512], ["Lu", 0.0482, 0.3718, 0.6833], ["Lu", 0.4726, 0.6478, 0.683], ["O", 0.06, 0.6699, 0.9131], ["O", 0.4277, 0.4455, 0.9023], ["O", 0.5325, 0.2403, 0.7964], ["O", 0.3932, 0.4938, 0.7945]]}, "definitions": "The barrier for holes is the channel's valence edge less the insulator's, and that for electrons is the insulator's conduction edge less the channel's. By our own rule, the glass's valence edge passes over one filled level for every 20 anions, which in oxides usually puts it 0.2 to 0.7 eV under the highest, and with nitrogen can put it further. Its conduction edge passes over up to as many empty levels that are spread over fewer than ten atoms.", "run_times": ["r²SCAN and HSE06 on the channel's crystal (4 atoms): 11 s on 16 vCPUs (Intel Xeon).", "melt, quench and vibrations of the glass with PET-MAD, 6 runs (98 atoms): 1,496 to 2,487 s each on 4 vCPUs (AMD EPYC, Intel Xeon).", "r²SCAN relaxation of the glass in the DFT code, 6 runs (98 atoms): 164 to 827 s each on 16 vCPUs (AMD EPYC, Intel Xeon).", "levels of the glass in the DFT code, once with HSE06 and twice with dielectric-dependent PBE0, 6 runs (98 atoms): 479 to 1,295 s each on 16 vCPUs (AMD EPYC, Intel Xeon).", "melt and quench of the insulator on the channel with PET-MAD, 10 runs (283 atoms): 950 to 2,119 s each on 16 vCPUs (AMD EPYC, Intel Xeon).", "r²SCAN relaxation of the stack in the DFT code, 10 runs (373 atoms): 383 to 967 s each on 16 vCPUs (AMD EPYC, Intel Xeon)."]}